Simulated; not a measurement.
{"formula": "CaCu3Ir4O12", "space_group": "Im-3", "property": "pair of antisites", "of": {"defect": "Cu and Ir on each other's sites", "charge": 0}, "method": {"name": "r²SCAN supercell, relaxed in a fixed cell", "program": "dft", "known_error": "It wasn't checked against measurement; in our tests larger cells changed it by up to 0.52 eV, and may change it by more where the two atoms aren't neighbours or leave their sites."}, "notes": ["Two nearby atoms of unlike elements, from among Ca, Cu and Ir, were exchanged in a ferrimagnetic supercell of 80 atoms that repeats every 10.5 Å, and all atoms were relaxed in the fixed cell.", "The values leave out spin–orbit coupling.", "The remaining notes are on the crystal's structure and ground state.", "r²SCAN binds monovalent Cu in oxides too weakly against divalent Cu and the metal, by about 0.1 eV for each Cu atom in our test against measurement. So it makes Cu₂O unstable against CuO and Cu, though the real one is stable.", "Without a U, r²SCAN can turn an insulating oxide or halide with moments into a metal.", "The magnetic orders were compared without spin–orbit coupling, which is strong on Ir, and can change which is lowest.", "r²SCAN can give a metal moments that are too large, or that the real one lacks, and can choose the wrong order."], "caution": "The crystal's structure or ground state is in some doubt; see the notes after the results.", "structure": {"cell": {"a": 7.458}, "sites": [["Ca", "2a", 0, 0, 0], ["Cu", "6b", 0, 0.5, 0.5], ["Ir", "8c", 0.25, 0.25, 0.25], ["O", "24g", 0, 0.1701, 0.3072]], "relaxed_in": "r²SCAN", "starting_structure": "a calculated one from the Materials Project"}, "values": {"energy_to_exchange_two_nearby_atoms_eV": 0.89}, "ground_state": {"method": "r²SCAN", "program": "dft", "energy_above_hull_meV_per_atom": 61, "magnetic_order": "ferrimagnetic", "kind_of_order_is_decided_in_this_method": false}, "notes_on_the_results": {"notes": ["The cheapest pair is Cu–Ir (3.23 Å), whose exchange takes 0.89 eV.", "The mean distance to the atoms that were nearest to each site goes from 1.92 to 1.96 Å with Ir on Cu's site (4 O) and from 2.00 to 2.05 Å with Cu on Ir's site (6 O, which end at 1.99 to 2.14 Å). The distances that shorten by 0.4 Å or more, to under 3.6 Å, are 2 Ir–O from 2.85 to 2.18 Å, 2 Ir–O from 3.84 to 3.42 Å and 4 O–O from 3.93 to 3.31 Å. In all, 2 O move by 0.7 Å.", "The exchanged atoms' moments: Ir −0.2 μB, against +0.3 on its own site; Cu +0.6 μB, against −0.4 on its own site. Each is counted in a sphere whose size follows the atom's shortest bond, so part of a change can come from that. It changes the crystal's net moment by +0.48 μB.", "A learned potential (PET-OMat) gave DFT its first guess, and found no other low minimum by pushing the atoms around this pair, leaving aside any in which it goes back. Further pairs were relaxed only with that potential, which puts Ca–Cu (3.73 Å) and Ca–Ir (3.23 Å) higher, though it can misrank them.", "The remaining notes are on the crystal's structure and ground state.", "The magnetic order is undecided, since the lowest states are too close to rank with confidence.", "Spin–orbit coupling takes the ground state's density of states at the Fermi level from 0.34 to 0.48 per eV per atom."]}, "run_times": {"this_property": ["The learned potential PET-OMat, relaxations of a supercell with an antisite pair (80 atoms, 3 defect positions): 60 s on 16 vCPUs (AMD EPYC).", "r²SCAN relaxation in a fixed cell, 3 runs (80 atoms, 3×3×3 k-mesh, spin-polarised): from 4.3 min (6 steps) to 5.5 min (7 steps) on 16 vCPUs (AMD EPYC), summing to 15 min.", "r²SCAN single point, 5 runs (spin-polarised): from 18 s (20 atoms, 864 k-points) to 4.5 min (80 atoms, 3×3×3 k-mesh) on 16 vCPUs (AMD EPYC), summing to 13 min.", "r²SCAN single point (20 atoms, 108 k-points, spin-polarised): 16 s on 4 vCPUs (AMD EPYC).", "r²SCAN single point (80 atoms, 6×6×6 k-mesh, spin-polarised): 12 min on 32 vCPUs (AMD EPYC).", "Together these used 14 vCPU-hours.", "Its runs, timed or not, include those on the perfect crystal."]}}